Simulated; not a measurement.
{"material": "amorphous Si₅₉C₄₁ at 2.348 g/cm³", "nominal_atomic_percent": {"C": 41.0, "Si": 59.0}, "how_its_cells_were_made": "Learned potentials (NEPs) cooled 6 melts of about 100 atoms (starting temperature 3300 to 3800 K) at 29 to 130 K/ps, at the stated density. Of several coolings of each, the amorphous one of lowest energy was annealed by the learned potential PET-MAD. The amorphous ones were 5 from the NEP fitted to PBEsol. VASP, in r²SCAN+rVV10 without spin, then relaxed each glass's atoms at 0 K. Springs hindered gas molecules from forming while it was hot. The density is an input. So fast a quench leaves far more dangling bonds than a real film has, and the composition may really crystallise or unmix.", "remarks": ["Some of these results are doubtful; see the notes after them."], "cell": "Number 5 of 5. One cell's values scatter about the glass's.", "atoms_in_the_cell": {"C": 41, "Si": 59}, "structure": {"method": "A learned potential's quench, last relaxed in r²SCAN+rVV10 by our DFT code.", "cubic_cell_side_angstrom": 11.498, "positions_angstrom": {"C": [[7.49, 10.35, 5.82], [3.16, 11.28, 0.3], [9.41, 8.35, 1.87], [7.35, 10.09, 2.67], [7.29, 4.69, 5.73], [1.44, 8.52, 5.46], [8.85, 1.68, 6.73], [0.21, 0.01, 6.42], [0.26, 10.25, 1.16], [3.71, 10.75, 8.75], [8.03, 8.43, 9.64], [5.58, 1.09, 6.44], [0.38, 2.66, 5.55], [9.72, 10.15, 7.94], [7.15, 1.17, 3.43], [4.02, 9.91, 5.81], [2.99, 9.14, 2.78], [4.19, 6.51, 9.97], [9.57, 1.33, 1.23], [6.95, 11.24, 8.82], [6.24, 7.65, 4.79], [0.31, 7.61, 2.78], [3.28, 6.85, 7.29], [5.37, 9.34, 10.82], [10.38, 8.94, 5.13], [8.53, 7.48, 6.82], [5.75, 8.66, 7.79], [11.04, 8.13, 10.87], [0.22, 5.68, 5.48], [1.76, 0.08, 4.23], [2.9, 1.57, 7.08], [0.89, 10.77, 9.48], [9.08, 6.35, 3.9], [2.41, 1.97, 10.29], [6.37, 6.03, 8.39], [4.71, 4.18, 6.41], [9.29, 10.67, 10.96], [4.66, 0.26, 3.57], [9.84, 0.46, 3.9], [2.06, 4.41, 7.97], [2.41, 8.55, 11.28]], "Si": [[10.0, 6.73, 7.86], [7.67, 6.18, 11.49], [10.41, 1.2, 5.61], [5.46, 10.02, 9.04], [0.4, 4.22, 6.77], [7.8, 6.53, 5.33], [6.33, 4.57, 7.32], [8.25, 6.87, 2.21], [8.91, 1.03, 11.02], [3.15, 5.12, 6.5], [9.49, 7.34, 10.08], [8.38, 9.67, 1.08], [1.9, 5.44, 4.52], [9.94, 4.29, 7.96], [11.14, 8.4, 1.29], [10.17, 7.91, 3.58], [7.29, 7.63, 8.17], [2.51, 2.7, 8.64], [2.5, 1.51, 0.57], [2.84, 8.57, 6.6], [0.44, 10.15, 5.16], [2.16, 9.88, 1.13], [1.52, 1.2, 5.84], [10.92, 0.3, 2.11], [8.83, 3.63, 6.03], [8.52, 10.17, 9.29], [4.57, 2.49, 7.12], [9.06, 9.31, 6.43], [5.08, 11.07, 0.2], [5.86, 9.19, 5.96], [3.38, 10.59, 4.06], [2.53, 6.1, 8.91], [2.58, 0.14, 10.01], [0.69, 3.45, 3.83], [1.36, 1.39, 2.8], [7.29, 0.4, 6.99], [11.11, 11.32, 8.13], [1.22, 7.67, 10.29], [7.0, 8.46, 11.17], [6.58, 8.37, 2.99], [5.67, 4.13, 4.78], [10.27, 4.9, 4.39], [4.84, 7.1, 8.25], [5.78, 5.37, 10.05], [5.62, 1.5, 4.47], [11.12, 10.12, 10.86], [5.73, 3.03, 9.2], [1.8, 7.93, 3.67], [8.06, 11.06, 4.12], [6.58, 0.99, 10.24], [4.02, 11.46, 7.0], [8.79, 1.58, 2.8], [4.13, 7.94, 11.23], [2.17, 9.56, 8.73], [4.43, 7.98, 2.16], [11.46, 7.49, 6.05], [9.76, 1.86, 8.58], [6.0, 11.42, 2.42], [4.94, 6.43, 3.96]]}}, "density": {"method": "It's an input.", "g_per_cm3": 2.35}, "pressure": {"method": "The static pressure at that density, in r²SCAN+rVV10 by our DFT code.", "known_error": "It was within 1.5 GPa of VASP's in 19 films. It depends on the quench, and isn't a prediction of a deposited film's stress.", "gpa": -6.8}, "thermal_conductivity": {"method": "Calculated by the harmonic theory of Allen and Feldman, in r²SCAN+rVV10 without spin, by our plane-wave PAW DFT code. That relaxed the cell's atoms again at its volume, to 0.003 eV/Å, and found its force constants by perturbation theory, at 500 eV and the k-point (¼, ¼, ¼). They were interpolated to 4×4×4 wavevectors. The long-ranged forces of the Born charges are left out in this cell, where the filled and empty levels at that k-point, which may be a defect's, lie within 0.5 eV, and the levels there are smeared by 0.05 eV. A mode's diffusivity sums its couplings to the others by the heat flux, and we gave that sum's delta function a Gaussian's standard deviation of 1.5 meV, which is four spacings of the lower half of the modes. The modes have Bose–Einstein statistics, and the structure is frozen at every temperature. Anharmonicity, the long free paths of sound waves, any electrons' heat and a film's interfaces are left out.", "known_error": "It failed its check, and can read far too low. For 17 films of silicon nitride, silicon and carbon at room temperature, it gave a median 0.7 of the measured value, and 0.4 to 1.0 for eight in ten. It told them apart no better than one constant does. Hydrogenated silicon came out at a third of the measured value, and a bulk diamond-like carbon at under a tenth. Three carbon films read 0.8 to 1.5 at room temperature, and 0.4 to 0.9 at 100 K.", "cautions": ["Some of these results are doubtful; see the notes after them."], "at_300_k_w_per_m_k": 0.893, "along_x_y_and_z_at_300_k_w_per_m_k": [0.986, 0.779, 0.914], "by_temperature_w_per_m_k": {"100 K": 0.412, "150 K": 0.615, "200 K": 0.749, "250 K": 0.835, "300 K": 0.893, "400 K": 0.961, "500 K": 0.997, "600 K": 1.02}, "notes_on_the_results": {"cautions": ["In this cell, halving or doubling the Gaussian changes the value at 100 K by 20%."]}}, "notes_on_the_results": {"remarks": ["1 of the 6 melts ended with crystallites or stacked layers, and is left out.", "The cells that count have small voids, as 4% of their volume lies over 2.5 Å from any atom."]}, "run_times": ["r²SCAN+rVV10 relaxation, perturbation theory and Allen–Feldman sums in our DFT code (100 atoms): 537 s on 16 vCPUs (AMD EPYC)."]}